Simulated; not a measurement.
{"formula": "Ru5Pt4", "space_group": "I4/mmm", "property": "plasma frequency and Fermi velocity", "method": {"name": "r²SCAN", "program": "The DFT code and BoltzTraP2 26.3.1", "known_error": "In our tests on 28 metals, its plasma frequencies missed the measured ones by 13% in the median and were mostly too high, most of all in the magnets Fe and FeSn, at 1.7 and 2.6 times the measured."}, "notes": ["BoltzTraP2 interpolated the bands from 7017 irreducible k-points. The sums over the Fermi surface are at 300 K, without spin–orbit coupling. The plasma frequency is Drude's, unscreened. All electrons are taken to have one mean free path λ, which isn't calculated. Correlations that make electrons heavier are left out."], "structure": {"cell": {"a": 8.178, "c": 3.839}, "sites": [["Ru", "2a", 0, 0, 0], ["Ru", "8h", 0.3392, 0.3392, 0], ["Pt", "8i", 0.3247, 0, 0]], "relaxed_in": "r²SCAN", "starting_structure": "a calculated one from the Alexandria database"}, "values": {"plasma_frequency_eV": 5.01, "rms_fermi_velocity_1e5_m_per_s": 4.07, "resistivity_times_mean_free_path_1e-16_ohm_m2": 8.81, "lowest_plasma_frequency_eV": 4.87, "highest_plasma_frequency_eV": 5.26, "resistivity_times_mean_free_path_along_best_axis_1e-16_ohm_m2": 7.8, "resistivity_times_mean_free_path_along_worst_axis_1e-16_ohm_m2": 9.41}, "ground_state": {"method": "r²SCAN", "program": "dft", "energy_above_hull_meV_per_atom": 14, "magnetic_order": "none"}, "notes_on_the_results": {"notes": ["The plasma frequency is 4.87 eV in the ab plane and 5.26 along c, with a root mean square of 5.01. On their own k-mesh, these sums have 0.83 states per eV and atom at the Fermi level.", "The resistivity times λ is 9.41 × 10⁻¹⁶ Ω m² in the ab plane and 7.80 along c, with a harmonic mean of 8.81."]}, "run_times": {"this_property": ["r²SCAN single point with band energies, 2 runs (9 atoms, 360 k-points): 19 s (bands at 78 k-points) and 25 s (bands at 159 k-points) on 4 vCPUs (AMD EPYC).", "r²SCAN single point with band energies, 17 runs (9 atoms, 360 k-points): from 8 s (bands at 320 k-points) to 23 s (bands at 1,003 k-points) on 16 vCPUs (AMD EPYC), summing to 4.7 min.", "BoltzTraP2, band interpolation and Boltzmann transport, 5 runs (9 atoms, 11 bands): from 4 s (78 irreducible k-points) to 49 s (2,615 irreducible k-points) on 4 vCPUs (Intel Xeon), summing to 74 s.", "BoltzTraP2, band interpolation and Boltzmann transport (9 atoms, 11 bands, 7,017 irreducible k-points): 4.4 min on 32 vCPUs (AMD EPYC).", "Together these used 3.7 vCPU-hours."]}}